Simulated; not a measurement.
{"molecule": "NbF4(NCO)", "what": "How tetrafluoro(isocyanato)niobium ionises, takes up an electron and breaks into ions, in the gas", "formula": "CF4NNbO", "ligands": {"NCO": "isocyanato"}, "about": "Each species is calculated as one molecule in vacuum, in its lowest form found. Molecules are chosen to fill series, and some have never been made.", "series": ["The ions of NbF4X, in the gas", "Ions by the loss of F from NbF4X, in the gas", "Ions by the loss of X from NbF4X, in the gas"], "method": {"program": "PySCF 2.15.1, with density fitting. Our own code converges most of its orbitals, by direct minimisation, moves the atoms, and does some of its sums in a faster order.", "structures": "Relaxed in ωB97X-D3(BJ) and def2-TZVP (def2-SVP on C and H past 12 atoms), with core potentials beyond Kr, and with diffuse s and p functions for an anion. Differences of its forces gave the harmonic vibrations. Hirshfeld's charges and spins rest on spherical, spin-restricted Hartree–Fock atoms in their ground configurations, with fractional fillings.", "search": "A neutral's shapes, conformers and spins were searched with the learned potential OrbMol-v2, and then with DFT. Each ion was relaxed in its likely spins, first in def2-SVP, from the neutral's structure, from forms that the potential proposed and, with up to 8 atoms, from stretched and bent ones. It's the lowest form that any start reached, even if its bonds changed. Other isomers weren't searched for, and may lie lower.", "energies": "Differences of single points on those structures, with all electrons and scalar relativity (X2C), in x2c-TZVPPall with diffuse s, p and d functions (on H, x2c-TZVPall with a diffuse s). Each electronic state is the lowest found in ωB97X-D3(BJ), and the other methods start from it. Open shells are unrestricted, and so is a singlet where that was found to lower it. The main method is ωB97M-V, whose VV10 term is added after convergence, and B2GP-PLYP is a double hybrid. Each species has the spin that is lowest in ωB97M-V, unless all three other functionals put another lower. PBE0, and r²SCAN more so, tend to spread a hole or an extra electron too widely, which makes such ions too stable. An anion counts only if it holds its electron, in ωB97M-V and at its own structure, since the energy of one that doesn't depends on the basis.", "CCSD(T)": "On BHandHLYP's determinant of the same state, in x2c-QZVPPall with diffuse s to f functions (on H, x2c-TZVPPall with diffuse s and p). The empty orbitals are cut to the natural ones with fillings over about 10⁻⁴, and MP2 adds the rest. The valence is correlated, with the outer core of groups 1 to 12 and the filled d shell of groups 13 and 14. It isn't extrapolated to a complete basis.", "shared_terms": "Every method's value includes the same spin–orbit shift, from two-component X2C with Boettger's screening, in a split-valence basis, with 30% exact and 70% non-collinear Slater exchange, whose spin part is scaled where a transition metal's spin would otherwise change. In tests that scaling itself lowered a state by up to 0.14 eV (2% of an ionisation energy), and which states had it isn't recorded. The shift can also miss much of a degenerate level's lowering, which matters most in small radicals of heavy metals. Adiabatic values and thresholds are for 0 K, with the same unscaled zero-point energies. Vertical ones have none. An affinity is positive where the anion lies below the neutral.", "neutrals_whose_search_was_refined_in_PBE0-D3(BJ)_in_dft": ["NbF4(NCO)", "NbF4", "NCO"]}, "checks_against_measurements": ["On 24 measured vertical ionisation energies of transition metals' compounds (d⁰ and d¹⁰ halides and oxides, metallocenes and two carbonyls), ωB97M-V is off by a mean of 0.22 eV (2.3%), which passes the limit of 5% that was set beforehand, as do its trends. It had no case like this one, so this counts as unchecked.", "On 23 measured adiabatic ionisation energies of transition metals' compounds (small oxides, carbonyls, Cp compounds and three monofluorides), ωB97M-V is off by a mean of 0.22 eV (2.9%), which passes the limit of 5% that was set beforehand, as do its trends. It had no case like this one, so this counts as unchecked.", "On 36 measured adiabatic electron affinities of transition metals' compounds (mostly oxides and carbonyls, with only two halides), ωB97M-V is off by a mean of 0.20 eV (9.8%), which passes the limit of 12% that was set beforehand, as do its trends. It had no case like this one, so this counts as unchecked.", "On 14 measured vertical detachment energies (two thirds of them of metal halides' closed-shell anions), ωB97M-V is off by a mean of 0.13 eV (2.7%), but that is too few to judge. It gave no value for 1 more. Its mean signed error is -2.0%, and its largest is 0.22 eV. Its differences between related molecules are 17% off, and 5 of the 5 that are clearly not zero have the right sign. The other methods' mean errors are PBE0-D3(BJ) 11.1% on 14, r²SCAN-D4 15.0% on 14, B2GP-PLYP-D3(BJ) 5.4% on 14, CCSD(T) 1.2% on 14.", "On 16 measured thresholds of dissociative ionisation (of halomethanes, three hydrides and three carbonyls), ωB97M-V is off by a mean of 0.25 eV (2.1%), which passes the limit of 3% that was set beforehand, as do its trends. It had no case like this one, so this counts as unchecked.", "Vertical affinities and the other thresholds have no check of their own."], "check_of_the_search": "120 of these molecules, of up to 25 atoms, were drawn at random and calculated again from other starts, with twice the search. Of 63 main-group ones, 59 kept their ionisation energies and adiabatic affinity within 0.05 eV (about 0.5% of an ionisation energy), and in 1 a value changed by over 0.2 eV or only one search found the ion. Of 57 with a transition metal, 54 kept their ionisation energies and adiabatic affinity within 0.05 eV (about 0.5% of an ionisation energy), and in none a value changed by over 0.2 eV or only one search found the ion.", "check_in_a_second_code": "Psi4 1.11 repeated ωB97M-V's single points for 56 small molecules drawn at random, from its own first guess and with no search for the electronic state. Of 99 adiabatic ionisation energies and affinities, 88 agree within 0.02 eV (about 0.2% of an ionisation energy, or 1% of an affinity), and 9 differ by over 0.1 eV. In 8 of those Psi4's total energies are the higher, as they would be if it stopped in a higher state. The median difference is 0.3 meV. ", "doubts": ["Some of these results are doubtful; see the notes after them."], "ionisation": {"vertical_ionisation_energy": {"eV": {"ωB97M-V": 12.26, "PBE0-D3(BJ)": 12.17, "r²SCAN-D4": 11.95, "B2GP-PLYP-D3(BJ)": 12.38, "CCSD(T)": 12.31}, "agreement": "They agree on its sign, and span 0.43 eV (4% of ωB97M-V's).", "of_which_eV": {"spin–orbit": 0.0}}, "adiabatic_ionisation_energy": {"eV": {"ωB97M-V": 10.73, "PBE0-D3(BJ)": 10.75, "r²SCAN-D4": 10.68, "B2GP-PLYP-D3(BJ)": 10.89, "CCSD(T)": 10.8}, "agreement": "They agree on its sign, and span 0.21 eV (2% of ωB97M-V's).", "of_which_eV": {"zero-point": -0.03, "spin–orbit": 0.0}}, "the_ion's_relaxation_from_the_neutral's_structure_in_ωB97M-V_eV": -1.49, "the_orbital_that_is_emptied_in_ωB97M-V": {"percent_on": {"N 2p": 55, "O 2p": 31, "F 2p": 8}, "rms_radius_Å": 1.7, "without_that_electron_it_is_a": "doublet"}}, "attachment": {"vertical_electron_affinity": {"eV": {"ωB97M-V": 1.67, "PBE0-D3(BJ)": 1.63, "r²SCAN-D4": 1.33, "B2GP-PLYP-D3(BJ)": 1.56, "CCSD(T)": 1.66}, "agreement": "They agree on its sign, and span 0.34 eV (20% of ωB97M-V's).", "of_which_eV": {"spin–orbit": 0.0}}, "adiabatic_electron_affinity": {"eV": {"ωB97M-V": 2.45, "PBE0-D3(BJ)": 2.28, "r²SCAN-D4": 2.04, "B2GP-PLYP-D3(BJ)": 2.32, "CCSD(T)": 2.41}, "agreement": "They agree on its sign, and span 0.41 eV (17% of ωB97M-V's).", "of_which_eV": {"zero-point": 0.05, "spin–orbit": 0.0}}, "anion's_vertical_detachment_energy": {"eV": {"ωB97M-V": 3.12, "PBE0-D3(BJ)": 2.94, "r²SCAN-D4": 2.53, "B2GP-PLYP-D3(BJ)": 2.91, "CCSD(T)": 3.04}, "agreement": "They agree on its sign, and span 0.59 eV (19% of ωB97M-V's).", "of_which_eV": {"spin–orbit": 0.01}}, "the_ion's_relaxation_from_the_neutral's_structure_in_ωB97M-V_eV": -0.72, "the_extra_electron's_orbital_in_the_relaxed_anion_in_ωB97M-V": {"percent_on": {"Nb 4d": 68, "F 2p": 15, "beyond the free atoms' filled and partly filled shells": 8}, "rms_radius_Å": 1.6, "without_that_electron_it_is_a": "singlet"}}, "breaking": {"a_threshold_is": "The least energy that an electron has to bring, for two parts at rest in their lowest forms. An ion can appear later than that, since no barrier or rate of breaking is calculated, and attachment happens only at the molecule's resonances, which aren't calculated either. A negative threshold means that the step gives out energy. To break a bond into neutrals or an ion pair, an electron usually has to excite the molecule first, which can take several eV more than the energy given. Only the breaks that are listed were calculated, and another, such as one within a ligand or the loss of H2 or HX, may need less.", "breaks": [{"parts": [{"species": "NbF3(NCO)", "name": "trifluoro(isocyanato)niobium", "spins": {"NbF3(NCO)": "doublet", "NbF3(NCO)⁺": "singlet", "NbF3(NCO)⁻": "singlet"}, "in_ωB97M-V_eV": {"adiabatic ionisation energy": 7.79, "adiabatic electron affinity": 1.81}}, {"species": "F", "name": "fluorine atom", "spins": {"F": "doublet", "F⁺": "triplet", "F⁻": "singlet"}, "in_ωB97M-V_eV": {"adiabatic ionisation energy": 17.43, "adiabatic electron affinity": 3.34}}], "thresholds": [{"bond dissociation energy at 0 K": "NbF4(NCO) → NbF3(NCO) + F", "eV": {"ωB97M-V": 5.12, "PBE0-D3(BJ)": 5.07, "r²SCAN-D4": 5.41, "B2GP-PLYP-D3(BJ)": 5.21, "CCSD(T)": 5.22}, "agreement": "They agree on its sign, and span 0.34 eV (7% of ωB97M-V's).", "of_which_eV": {"zero-point": -0.09, "spin–orbit": 0.0}}, {"dissociative ionisation": "e⁻ + NbF4(NCO) → NbF3(NCO)⁺ + F + 2 e⁻", "eV": {"ωB97M-V": 12.91, "PBE0-D3(BJ)": 12.77, "r²SCAN-D4": 12.94, "B2GP-PLYP-D3(BJ)": 12.85, "CCSD(T)": 12.91}, "agreement": "They agree on its sign, and span 0.17 eV (1% of ωB97M-V's).", "of_which_eV": {"zero-point": -0.04, "spin–orbit": 0.0}, "dissociation_energy_of_NbF4(NCO)⁺_into_these_in_ωB97M-V_eV": 2.17}, {"dissociative ionisation": "e⁻ + NbF4(NCO) → NbF3(NCO) + F⁺ + 2 e⁻", "eV": {"ωB97M-V": 22.55, "PBE0-D3(BJ)": 22.5, "r²SCAN-D4": 22.93, "B2GP-PLYP-D3(BJ)": 22.58, "CCSD(T)": 22.55}, "agreement": "They agree on its sign, and span 0.43 eV (2% of ωB97M-V's).", "of_which_eV": {"zero-point": -0.09, "spin–orbit": 0.0}, "dissociation_energy_of_NbF4(NCO)⁺_into_these_in_ωB97M-V_eV": 11.82}, {"dissociative attachment": "e⁻ + NbF4(NCO) → NbF3(NCO)⁻ + F", "eV": {"ωB97M-V": 3.31, "PBE0-D3(BJ)": 3.49, "r²SCAN-D4": 3.83, "B2GP-PLYP-D3(BJ)": 3.51, "CCSD(T)": 3.39}, "agreement": "They agree on its sign, and span 0.52 eV (16% of ωB97M-V's).", "of_which_eV": {"zero-point": -0.12, "spin–orbit": -0.01}, "dissociation_energy_of_NbF4(NCO)⁻_into_these_in_ωB97M-V_eV": 5.76}, {"dissociative attachment": "e⁻ + NbF4(NCO) → NbF3(NCO) + F⁻", "eV": {"ωB97M-V": 1.79, "PBE0-D3(BJ)": 1.85, "r²SCAN-D4": 2.12, "B2GP-PLYP-D3(BJ)": 1.86, "CCSD(T)": 1.88}, "agreement": "They agree on its sign, and span 0.33 eV (18% of ωB97M-V's).", "of_which_eV": {"zero-point": -0.09, "spin–orbit": 0.0}, "dissociation_energy_of_NbF4(NCO)⁻_into_these_in_ωB97M-V_eV": 4.24}, {"ion pair": "e⁻ + NbF4(NCO) → NbF3(NCO)⁺ + F⁻ + e⁻", "eV": {"ωB97M-V": 9.57, "PBE0-D3(BJ)": 9.55, "r²SCAN-D4": 9.65, "B2GP-PLYP-D3(BJ)": 9.5, "CCSD(T)": 9.57}, "agreement": "They agree on its sign, and span 0.15 eV (2% of ωB97M-V's).", "of_which_eV": {"zero-point": -0.04, "spin–orbit": 0.0}}]}, {"parts": [{"species": "NbF4", "name": "niobium tetrafluoride", "spins": {"NbF4": "doublet", "NbF4⁺": "singlet", "NbF4⁻": "singlet"}, "in_ωB97M-V_eV": {"adiabatic ionisation energy": 8.25, "adiabatic electron affinity": 1.66}}, {"species": "NCO", "name": "the neutral radical of the isocyanato ligand", "spins": {"NCO": "doublet", "NCO⁺": "triplet", "NCO⁻": "singlet"}, "in_ωB97M-V_eV": {"adiabatic ionisation energy": 11.67, "adiabatic electron affinity": 3.48}}], "thresholds": [{"bond dissociation energy at 0 K": "NbF4(NCO) → NbF4 + NCO", "eV": {"ωB97M-V": 3.73, "PBE0-D3(BJ)": 3.83, "r²SCAN-D4": 3.98, "B2GP-PLYP-D3(BJ)": 4.01, "CCSD(T)": 3.88}, "agreement": "They agree on its sign, and span 0.28 eV (8% of ωB97M-V's).", "of_which_eV": {"zero-point": -0.11, "spin–orbit": 0.0}}, {"dissociative ionisation": "e⁻ + NbF4(NCO) → NbF4⁺ + NCO + 2 e⁻", "eV": {"ωB97M-V": 11.99, "PBE0-D3(BJ)": 12.02, "r²SCAN-D4": 11.97, "B2GP-PLYP-D3(BJ)": 12.17, "CCSD(T)": 12.07}, "agreement": "They agree on its sign, and span 0.20 eV (2% of ωB97M-V's).", "of_which_eV": {"zero-point": -0.07, "spin–orbit": 0.0}, "dissociation_energy_of_NbF4(NCO)⁺_into_these_in_ωB97M-V_eV": 1.25}, {"dissociative ionisation": "e⁻ + NbF4(NCO) → NbF4 + NCO⁺ + 2 e⁻", "eV": {"ωB97M-V": 15.4, "PBE0-D3(BJ)": 15.55, "r²SCAN-D4": 15.71, "B2GP-PLYP-D3(BJ)": 15.72, "CCSD(T)": 15.55}, "agreement": "They agree on its sign, and span 0.32 eV (2% of ωB97M-V's).", "of_which_eV": {"zero-point": -0.14, "spin–orbit": 0.0}, "dissociation_energy_of_NbF4(NCO)⁺_into_these_in_ωB97M-V_eV": 4.67}, {"dissociative attachment": "e⁻ + NbF4(NCO) → NbF4⁻ + NCO", "eV": {"ωB97M-V": 2.08, "PBE0-D3(BJ)": 2.46, "r²SCAN-D4": 2.65, "B2GP-PLYP-D3(BJ)": 2.42, "CCSD(T)": 2.15}, "agreement": "They agree on its sign, and span 0.57 eV (27% of ωB97M-V's).", "of_which_eV": {"zero-point": -0.14, "spin–orbit": -0.01}, "dissociation_energy_of_NbF4(NCO)⁻_into_these_in_ωB97M-V_eV": 4.53}, {"dissociative attachment": "e⁻ + NbF4(NCO) → NbF4 + NCO⁻", "eV": {"ωB97M-V": 0.25, "PBE0-D3(BJ)": 0.42, "r²SCAN-D4": 0.63, "B2GP-PLYP-D3(BJ)": 0.42, "CCSD(T)": 0.3}, "agreement": "They agree on its sign, and span 0.38 eV (152% of ωB97M-V's).", "of_which_eV": {"zero-point": -0.09, "spin–orbit": 0.0}, "dissociation_energy_of_NbF4(NCO)⁻_into_these_in_ωB97M-V_eV": 2.7}, {"ion pair": "e⁻ + NbF4(NCO) → NbF4⁺ + NCO⁻ + e⁻", "eV": {"ωB97M-V": 8.5, "PBE0-D3(BJ)": 8.6, "r²SCAN-D4": 8.62, "B2GP-PLYP-D3(BJ)": 8.58, "CCSD(T)": 8.49}, "agreement": "They agree on its sign, and span 0.13 eV (2% of ωB97M-V's).", "of_which_eV": {"zero-point": -0.05, "spin–orbit": 0.0}}]}], "notes": ["In ωB97M-V the lowest dissociative ionisation here is e⁻ + NbF4(NCO) → NbF4⁺ + NCO + 2 e⁻, at 11.99 eV. It's the lowest in the other methods too.", "In ωB97M-V the lowest dissociative attachment here is e⁻ + NbF4(NCO) → NbF4 + NCO⁻, at 0.25 eV. It's the lowest in the other methods too."]}, "structures": [{"species": "NbF4(NCO)", "spin": "singlet", "in_ωB97X-D3(BJ)": {"parts": [{"part": "Nb", "count": 1, "Hirshfeld_charge_e": 1.14}, {"part": "F", "count": 2, "distances_Å": {"Nb–F": 1.842}, "Hirshfeld_charge_e": -0.23}, {"part": "F", "count": 2, "distances_Å": {"Nb–F": 1.869}, "Hirshfeld_charge_e": -0.26}, {"part": "NCO", "count": 1, "distances_Å": {"Nb–N": 1.929}, "Hirshfeld_charge_e": -0.17}], "angles_degrees": {"F–Nb–F": [88, 128, 169], "F–Nb–N": [96, 116]}, "zero_point_energy_eV": 0.615, "harmonic_wavenumbers_cm⁻¹": "12i 23 60 140 217 224 251 271 304 479 630 646 648 699 728 734 1505 2366", "atoms_Å": "Nb 0.000 0.000 0.000; F -1.285 -1.088 -0.746; F 1.128 -0.505 -1.403; F 0.388 1.751 -0.421; F -1.328 0.653 1.142; O 2.383 -1.770 3.103; C 1.742 -1.291 2.267; N 1.072 -0.792 1.395"}}, {"species": "NbF4(NCO)⁺", "spin": "doublet", "⟨S²⟩_in_ωB97M-V": 0.77, "starts_relaxed": {"by the learned potential": 24, "by DFT": 8}, "in_ωB97X-D3(BJ)": {"parts": [{"part": "Nb", "count": 1, "Hirshfeld_charge_e": 1.3, "Hirshfeld_spin": 0.01}, {"part": "F", "count": 4, "distances_Å": {"Nb–F": 1.8}, "Hirshfeld_charge_e": -0.15, "Hirshfeld_spin": 0.0}, {"part": "NCO", "count": 1, "distances_Å": {"Nb–N": 2.312}, "Hirshfeld_charge_e": 0.29, "Hirshfeld_spin": 0.97}], "angles_degrees": {"F–Nb–F": [98, 99, 100, 116, 117, 120], "F–Nb–N": [79, 81, 84, 176]}, "zero_point_energy_eV": 0.581, "harmonic_wavenumbers_cm⁻¹": "28 44 104 141 215 222 225 229 232 248 566 598 762 800 802 807 1381 1963", "atoms_Å": "Nb 0.000 0.000 0.000; F -1.213 -1.329 0.069; F 1.571 -0.369 -0.814; F -0.732 1.004 -1.298; F -0.069 1.203 1.344; O 2.301 -2.385 3.316; C 1.709 -1.816 2.503; N 1.080 -1.215 1.644"}}, {"species": "NbF4(NCO)⁻", "spin": "doublet", "⟨S²⟩_in_ωB97M-V": 0.75, "starts_relaxed": {"by the learned potential": 24, "by DFT": 8}, "in_ωB97X-D3(BJ)": {"parts": [{"part": "Nb", "count": 1, "Hirshfeld_charge_e": 0.86, "Hirshfeld_spin": 0.8}, {"part": "F", "count": 1, "distances_Å": {"Nb–F": 1.964}, "Hirshfeld_charge_e": -0.38, "Hirshfeld_spin": 0.05}, {"part": "F", "count": 1, "distances_Å": {"Nb–F": 1.884}, "Hirshfeld_charge_e": -0.3, "Hirshfeld_spin": 0.0}, {"part": "F", "count": 2, "distances_Å": {"Nb–F": 1.907}, "Hirshfeld_charge_e": -0.32, "Hirshfeld_spin": 0.04}, {"part": "NCO", "count": 1, "distances_Å": {"Nb–N": 2.126}, "Hirshfeld_charge_e": -0.55, "Hirshfeld_spin": 0.07}], "angles_degrees": {"F–Nb–F": [89, 91, 107, 126, 127], "F–Nb–N": [88, 91, 177]}, "zero_point_energy_eV": 0.562, "harmonic_wavenumbers_cm⁻¹": "39 46 74 123 169 203 206 214 251 322 539 547 635 642 657 669 1402 2326", "atoms_Å": "Nb 0.000 0.000 0.000; F -1.368 -0.043 -1.409; F 0.913 -1.372 -0.911; F 0.246 1.874 -0.255; F -1.335 -0.206 1.345; O 3.228 -0.023 3.142; C 2.378 -0.029 2.304; N 1.535 -0.036 1.470"}}], "notes_on_the_results": {"doubts": ["The methods disagree on the spin of NbF3(NCO)⁻: the triplet is lower in PBE0-D3(BJ), by up to 0.06 eV. The relaxed NbF3(NCO)⁻ is taken as the singlet in every method.", "In ωB97M-V, NbF3(NCO)⁻ is a mixture of spins (⟨S²⟩ is 0.30, against 0.00 for a pure singlet), and no energy is corrected for that."]}, "run_times": ["ωB97X-D3(BJ) relaxations of a neutral species, with its vibrations, and its single points in four functionals and with spin–orbit coupling, and its ions at that structure, its Hartree–Fock orbitals and its dipole in small fields, in PySCF, 2 runs (7 to 8 atoms): 817 to 1,227 s each on 8 vCPUs (AMD EPYC).", "CCSD(T) in a quadruple-zeta basis, in PySCF, 12 runs (7 to 8 atoms): 296 to 6,047 s each on 32 vCPUs (AMD EPYC, Intel Xeon).", "search over the ions' shapes, conformers and spins, with the learned potential OrbMol-v2, 4 runs (3 to 8 atoms): 12 to 35 s each on 4 vCPUs (AMD EPYC, Intel Xeon).", "ωB97X-D3(BJ) relaxations of a cation, with its vibrations, and its single points in four functionals and with spin–orbit coupling, in PySCF, 2 runs (7 to 8 atoms): 883 to 2,026 s each on 8 vCPUs (AMD EPYC).", "ωB97X-D3(BJ) relaxations of an anion, with its vibrations, and its single points in four functionals and with spin–orbit coupling, in PySCF, 2 runs (7 to 8 atoms): 1,418 to 1,912 s each on 8 vCPUs (AMD EPYC).", "search over shapes, conformers and spins, with the learned potential OrbMol-v2 (7 atoms): 21 s on 4 vCPUs (AMD EPYC).", "ωB97X-D3(BJ) relaxations of a neutral species, with its vibrations, and its single points in four functionals and with spin–orbit coupling, and its ions at that structure, its Hartree–Fock orbitals and its dipole in small fields, in PySCF, 3 runs (1 to 5 atoms): 14 to 606 s each on 4 vCPUs (AMD EPYC).", "CCSD(T) in a quadruple-zeta basis, in PySCF, 6 runs (1 to 3 atoms): 7 to 46 s each on 4 vCPUs (AMD EPYC).", "ωB97X-D3(BJ) relaxations of a cation, with its vibrations, and its single points in four functionals and with spin–orbit coupling, in PySCF, 3 runs (1 to 5 atoms): 10 to 274 s each on 4 vCPUs (AMD EPYC).", "ωB97X-D3(BJ) relaxations of an anion, with its vibrations, and its single points in four functionals and with spin–orbit coupling, in PySCF, 3 runs (1 to 5 atoms): 13 to 918 s each on 4 vCPUs (AMD EPYC).", "CCSD(T) in a quadruple-zeta basis, in PySCF, 6 runs (5 atoms): 84 to 1,215 s each on 16 vCPUs (AMD EPYC, Intel Xeon)."]}